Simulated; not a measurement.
{"formula": "CuGe12Si16P3", "space_group": "P1", "property": "orbital make-up of the electronic states", "method": {"name": "r²SCAN, with Löwdin's projections of the states", "program": "our DFT code", "known_error": "In our tests on 61 crystals, our DFT code and VASP agreed within 0.05 eV on a centre and 1 point on a share nine times in ten, but another choice of orbitals often changes a share by 10 to 60% of itself, and typically moves a centre by 0.1 eV, or by 0.3 for an early metal's d and 0.7 for a metal's p."}, "notes": ["Our DFT code projects the states on free atoms' orbitals, made orthogonal by Löwdin's method, and our own script averages over energy, so counts and shares are approximate.", "A shell's centre is the mean energy of the middle 80% of its filled states, over all its element's atoms, and its marks are the means around their 10% and 90% points. Its count includes its share of the bonds, so a formally empty shell has one too.", "The shares of the highest filled and the lowest empty state are means over any states that are degenerate with them. Those within 0.3 eV can differ, since a flatter band nearby can outweigh that state.", "The rest of the states lies in shells that aren't named, such as most elements' outer s, or in no orbital, as between the atoms. Most metals' empty p shells aren't projected on, so their neighbours' counts and shares take in part of that weight.", "The remaining notes are on the crystal's structure and ground state.", "In an intermetallic compound, boride, carbide or silicide of a transition metal, the gap in r²SCAN can be too wide as well as too narrow."], "structure": {"cell": {"a": 6.719, "b": 10.271, "c": 10.274, "alpha": 81.73, "beta": 83.77, "gamma": 70.95}, "sites": [["Cu", "1a", 0.0025, 0.0008, -0.0011], ["Ge", "1a", 0.3537, 0.8012, 0.3449], ["Ge", "1a", 0.3541, 0.6704, 0.7226], ["Ge", "1a", 0.3643, 0.2878, 0.852], ["Ge", "1a", 0.486, 0.1821, 0.4218], ["Ge", "1a", 0.4929, 0.5605, 0.2978], ["Ge", "1a", 0.4986, 0.0463, 0.8004], ["Ge", "1a", 0.8581, 0.6127, 0.9139], ["Ge", "1a", 0.8601, 0.3513, 0.6588], ["Ge", "1a", 0.8801, 0.9806, 0.8011], ["Ge", "1a", 0.9755, 0.3707, 0.8706], ["Ge", "1a", 0.9828, 0.1142, 0.605], ["Ge", "1a", 0.9866, 0.5002, 0.486], ["Si", "1a", 0.3584, 0.0408, 0.5968], ["Si", "1a", 0.359, 0.5483, 0.0939], ["Si", "1a", 0.3618, 0.168, 0.2119], ["Si", "1a", 0.3629, 0.4191, 0.4711], ["Si", "1a", 0.4845, 0.4311, 0.6757], ["Si", "1a", 0.4899, 0.8114, 0.5496], ["Si", "1a", 0.5006, 0.312, 0.0503], ["Si", "1a", 0.5027, 0.9304, 0.1684], ["Si", "1a", 0.861, 0.7349, 0.5354], ["Si", "1a", 0.8641, 0.1051, 0.3976], ["Si", "1a", 0.8716, 0.8633, 0.153], ["Si", "1a", 0.8713, 0.4782, 0.2801], ["Si", "1a", 0.9752, 0.8718, 0.36], ["Si", "1a", 0.9745, 0.7547, 0.7368], ["Si", "1a", 0.9838, 0.6295, 0.1183], ["Si", "1a", 0.9862, 0.2481, 0.2291], ["P", "1a", 0.3529, 0.9194, 0.9779], ["P", "1a", 0.4792, 0.6939, 0.9305], ["P", "1a", 0.8644, 0.2235, 0.0376]], "relaxed_in": "r²SCAN", "starting_structure": "a calculated one from the Open Quantum Materials Database"}, "values": {"filled_shells": {"Cu 3d": {"electrons_per_atom": 9.7, "centre_eV": -3.16, "lower_mark_eV": -4.4, "upper_mark_eV": -1.7}, "Ge 4s": {"electrons_per_atom": 1.3, "centre_eV": -9.57, "lower_mark_eV": -12.3, "upper_mark_eV": -5.0}, "Ge 4p": {"electrons_per_atom": 2.7, "centre_eV": -4.06, "lower_mark_eV": -9.4, "upper_mark_eV": -1.5}, "Si 3p": {"electrons_per_atom": 2.7, "centre_eV": -4.23, "lower_mark_eV": -9.4, "upper_mark_eV": -1.7}, "P 3p": {"electrons_per_atom": 3.5, "centre_eV": -4.88, "lower_mark_eV": -9.1, "upper_mark_eV": -1.9}}, "shares_within_0.3_eV_of_the_valence_band_top_percent": {"Si 3p": 41, "Ge 4p": 31, "Cu 3d": 8, "Ge 4s": 5, "P 3p": 4, "the rest": 11}, "shares_within_0.3_eV_of_the_conduction_band_bottom_percent": {"Si 3p": 29, "Ge 4p": 22, "Ge 4s": 12, "P 3p": 9, "Cu 3d": 1, "the rest": 27}, "shares_of_the_highest_filled_state_percent": {"Si 3p": 45, "Ge 4p": 31, "Cu 3d": 6, "P 3p": 5, "Ge 4s": 3, "the rest": 11}, "shares_of_the_lowest_empty_state_percent": {"Si 3p": 23, "Ge 4p": 19, "Ge 4s": 11, "P 3p": 9, "Cu 3d": 1, "the rest": 36}}, "ground_state": {"method": "r²SCAN", "program": "our DFT code", "energy_above_hull_meV_per_atom": 70, "magnetic_order": "none"}, "notes_on_the_results": {"notes": ["Energies are from the valence-band top, and states are counted down to −12 eV, or −17 for Ge 4s, Ge 4p, Si 3p and P 3p. A shell may have gaps between its marks, so its centre is a mean and needn't be a level. Weight in a distant band can pull a mark far out, and the centre too."]}, "run_times": {"this_property": ["Our DFT code, r²SCAN single point with density of states (32 atoms, 45 k-points, 324-point k-mesh for the density of states): 5.4 min on 16 vCPUs (AMD EPYC)."]}}